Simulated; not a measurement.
{"formula": "Dy2ZnS4", "space_group": "Pnma", "property": "point defect", "of": {"defect": "Sm on Dy's site", "site": ["Dy", "4c", 0.2336, 0.25, 0.4939]}, "method": {"name": "r²SCAN supercell at one k-point, searched from several starting structures in PBEsol, corrected for its size, and set against HSE06's band edges, with the 4f electrons of Sm held in the core, as many as Sm³⁺ has", "program": "VASP 6.6.1, with our DFT code for the band edges and the permittivity, and pydefect 0.10.1 for the correction", "known_error": "This sort of defect wasn't checked systematically, but donors' levels deeper than 0.1 eV were 0.4 eV from measured ones on average, and anion vacancies' 0.6 eV; any level at which the 4f shell of Sm gains or loses an electron is missing, and so is any charge that needs one; formation energies were 0.5 eV off for Schottky and Frenkel pairs, nearly all in halides, and a like calculation of neutral oxygen vacancies was 0.8 eV off."}, "notes": ["Aligned by the mean electrostatic potential, HSE06's valence-band top lies 0.38 eV below r²SCAN's, and its conduction-band bottom 0.19 eV above r²SCAN's, whose gap is 2.75 eV with the supercell's settings. The 4f electrons of Dy are held in the core, so any band edge, level or trapping that they would bring is left out. Unless it is said below, a deep level stays put while those edges move, so its depth changes by that edge's shift.", "The 4f electrons of Sm are held in the core, so any band edge, level or trapping that they would bring is left out.", "An electron that might trap itself beside it wasn't sought. Only the nearest neighbours are listed, so longer bonds may be left out. HSE06 often makes so wide a gap too narrow, by a few tenths of an eV or, in the widest, by over 2 eV, so levels may lie further from one edge or both than is given, and one just inside the true gap may be missed. The edges' error also passes into the formation energies of charged states, and of those with a shallow or localised carrier.", "The remaining notes are on the crystal's structure and ground state.", "Dy is calculated as trivalent, with its 4f electrons held in the core, so their moment and levels are left out. Its PAW file is pslibrary's, regenerated with an added f projector that was set by agreement with VASP.", "The gap in r²SCAN is usually too narrow, but the 4f levels that are left out, above all Pr's and Tb's, can really lie inside a wide gap, and make the real one narrower still."], "caution": "Some of these results are doubtful; see the notes after them.", "values": {"host_band_gap_eV": 3.32, "stable_charges": [0], "transition_levels": [], "formation_energy_with_fermi_level_at_valence_band_top_eV": {"+2": 0.46, "0": 0.13}, "formation_energy_with_fermi_level_in_mid_gap_eV": 0.13, "growth_for_these_energies": {"favours_the_defect": "most", "chemical_potentials_from_elements_at_0_K_eV": {"Sm": -3.12, "Dy": -3.08}, "in_equilibrium_with": ["the phases into which the crystal would decompose, in its place", "solid Dy₂S₃ (structure by analogy)", "solid SmDy₃S₆ (structure by analogy)"]}}, "structure": {"cell": {"a": 13.49, "b": 7.879, "c": 6.301}, "sites": [["Dy", "4a", 0, 0, 0], ["Dy", "4c", 0.2336, 0.25, 0.4939], ["Zn", "4c", 0.4081, 0.25, 0.911], ["S", "4c", 0.069, 0.25, 0.7419], ["S", "4c", 0.4098, 0.25, 0.2731], ["S", "8d", 0.1681, 0.5154, 0.2454]], "relaxed_in": "r²SCAN", "starting_structure": "a calculated one from the Materials Project"}, "ground_state": {"method": "r²SCAN", "program": "our DFT code", "energy_above_hull_meV_per_atom": 19, "magnetic_order_without_4f_moments": "none"}, "notes_on_the_results": {"notes": ["Charges from +4 to −2 were calculated, in a supercell of 56 atoms whose images lie 10.1 Å apart. There, at one mean-value k-point, away from Γ, VASP relaxed 23 defect structures with PBEsol, and then, with r²SCAN, the best at each charge that the defect held. A relaxation stops, often at its first step in the second functional, once it is predicted to gain under 4 meV more in the first or 8 meV in the second, and that gain is counted. One that runs out of steps may have up to 50 meV left. The size correction (after Kumagai and Oba) uses a static permittivity of 12.2 to 14.8 by axis. Of two sites it is on the one that is lowest at a charge of 0, by 0.11 eV in PBEsol. Its other charges were started only there, and on another site its levels may differ.", "The defect is neutral at every Fermi level, with no level in the gap. No positive state was found to be stable in the gap (though the crossing (+2/0) lies only 0.16 eV inside the valence band).", "At a charge of 0, it has 6 S at 2.75 to 2.83 Å, where Dy had 6 S at 2.71 to 2.77 Å.", "At a charge of +2 it or the atoms near it can rearrange, but the best such structure that was found misses being stable by 0.33 eV where it comes nearest: it has 6 S at 2.65 to 2.92 Å, where Dy had 6 S at 2.71 to 2.77 Å, and lies 0.4 Å off the site, and 2 S atoms have moved 1.0 to 1.1 Å off their sites, and two S have formed a bond of 2.11 Å.", "The competing phases have Sm only as trivalent, so a real phase with another valence could raise the defect's least cost. These energies put the crystal 19 meV per atom above its competing phases of other formulas, which is within the functional's error, so it is taken as level with them, which narrows the chemical potentials' range or fixes them.", "These numbers aren't settled, and are only for information. With the Fermi level at the valence-band top, the formation energy came out at 1.08 eV at a charge of +3.", "The remaining notes are on the crystal's structure and ground state.", "Learned potentials relaxed some other structures of this formula and put them higher, and DFT didn't calculate them, so one may still be lower."]}, "run_times": {"this_property": ["Our DFT code, r²SCAN single point (28 atoms, 18 k-points): 33 s on 4 vCPUs (Intel Xeon).", "Our DFT code, HSE06 single point (28 atoms, 18 k-points): 2.7 min on 32 vCPUs (Intel Xeon).", "Our DFT code, r²SCAN single point with band energies (28 atoms, 32 k-points, bands at 4 k-points): 10 s on 16 vCPUs (AMD EPYC).", "Our DFT code, r²SCAN DFPT Γ-point phonons, permittivity and Born charges with their ground state (28 atoms, 24 k-points, 192-point k-mesh for the field's response in a reduced basis): 13 min on 16 vCPUs (AMD EPYC).", "pydefect, finite-size charge corrections, 25 runs: 2 to 5 s each on 4 vCPUs (AMD EPYC), summing to 82 s.", "Its runs, timed or not, include those on the perfect crystal, and any on an element, but not those behind its hull of competing phases."]}}